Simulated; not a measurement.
{"formula": "BaAg2VSe3S", "space_group": "P1", "property": "surface energy and work function", "of": {"face": "(1 -1 1)", "terminations": ["Se, with Se at 0.12 Å and BaAg2V at 1.46 Å beneath it as cut", "SeS, with BaAg2V at 1.40 Å beneath it as cut"]}, "method": {"name": "r²SCAN+rVV10 on a slab", "program": "dft", "known_error": "In our r²SCAN tests on four faces of Fe and Ni, work functions were 0.25 to 1.0 eV too low, and Fe's mean surface energy matched measurement; other magnets' are untested."}, "notes": ["The slab was started in the crystal's magnetic order, and no other was tried at the face.", "The surface stress is rough: in our test on one face of a metal, it went from 0.8 to 1.9 N/m with the mesh and the thickness.", "The moments are sizes, for each element's outermost atoms, however deep those lie. Each is within a sphere whose radius is about 0.4 of its atom's shortest bond, so a change in that bond at the face changes the value by that alone.", "The cut breaks 5.4 Ag–Se (2.81 to 2.93 Å), 5.4 Ba–Se (3.34 to 3.36 Å), 1.8 Ag–S (2.87 Å) and 1.8 Ba–S (3.31 Å) bonds per nm², for the two new faces together.", "The slab's two sides differ, so its energy and stress are their means, and any pair of numbers is in the order of the terminations.", "The slab is bare and stoichiometric. A learned potential (PET-OMat) chose its cut and starting positions, from which r²SCAN+rVV10 relaxed it, with its middle held. A reconstruction may have been missed, and no other thickness was tried.", "The remaining notes are on the crystal's structure and ground state.", "Without a U, r²SCAN+rVV10 can turn an insulating sulfide or selenide with moments into a metal, as r²SCAN did GaV₄S₈ in our tests, though most such metals had no gap in HSE06 either.", "r²SCAN+rVV10 can give a metal moments that are too large, or that the real one lacks, and can choose the wrong order."], "caution": "Some of these results are doubtful; see the notes after them.", "values": {"mean_surface_energy_J_per_m2": 0.39, "work_function_eV": [5.12, 5.07], "mean_tensile_surface_stress_averaged_over_directions_N_per_m": 0.9, "outer_atoms_move_out_from_slab_middle_A": [{"Se": 0.17}, {"S": 0.14, "Se": 0.32}], "moment_within_spheres_of_topmost_atoms_μB": [{"V": 0.89}, {"V": 0.69}], "their_moment_within_spheres_in_the_crystal_μB": [{"V": 1.04}, {"V": 1.04}]}, "structure": {"cell": {"a": 6.395, "b": 6.406, "c": 6.444, "alpha": 115.96, "beta": 111.51, "gamma": 100.64}, "sites": [["Ag", "1a", 0, 0, 0], ["Ag", "1a", 0.3429, 0.3703, 0.0054], ["Ba", "1a", 0.6767, 0.183, 0.4891], ["V", "1a", 0.1918, 0.6607, 0.4727], ["Se", "1a", 0.1515, 0.029, 0.4961], ["Se", "1a", 0.2168, 0.7072, 0.8686], ["Se", "1a", 0.8138, 0.328, 0.1009], ["S", "1a", 0.5454, 0.6626, 0.4988]], "relaxed_in": "r²SCAN+rVV10", "starting_structure": "a calculated one from the Open Quantum Materials Database", "slab": {"atoms": 24, "thickness_A": 10.8, "surface_cell": {"a": 6.81, "b": 8.17, "gamma": 90.3}}}, "ground_state": {"method": "r²SCAN+rVV10", "program": "dft", "energy_above_hull_meV_per_atom": 71, "magnetic_order": "ferromagnetic"}, "notes_on_the_results": {"notes": ["The atoms of so soft a crystal can stay where the learned potential left them, with forces under the limit, so the outer atoms' moves are unsure."]}, "run_times": {"this_property": ["The learned potential PET-OMat, first guess at the structure, which DFT may not use (8 atoms): 10 s on 4 vCPUs (Intel Xeon).", "The learned potential PET-OMat, screening and relaxations of candidate slabs, 3 runs (at most 96 atoms): from 46 s (1 face) to 3.7 min (13 faces) on 16 vCPUs, summing to 5.5 min.", "r²SCAN+rVV10 relaxation in a fixed cell, 5 runs (spin-polarised, cell with vacuum): from 58 s (16 atoms, 36 k-points, 6 steps) to 8.1 min (32 atoms, 24 k-points, 6 steps) on 16 vCPUs, summing to 23 min.", "r²SCAN+rVV10 single point, 10 runs (spin-polarised): from 50 s (16 atoms, 81 k-points, cell with vacuum) to 7.2 min (16 atoms, 480 k-points) on 16 vCPUs, summing to 30 min.", "r²SCAN+rVV10 single point with band energies, 2 runs (16 atoms, 81 k-points, bands at 20 k-points, spin-polarised, cell with vacuum): 80 s to 2.5 min each on 16 vCPUs.", "Together these used 17 vCPU-hours.", "These runs were for 5 cuts of its faces together."]}}